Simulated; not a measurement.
{"formula": "Na4P2S6", "space_group": "C2/m", "property": "large polarons", "method": {"name": "r²SCAN, by Fröhlich's model and Feynman's solution of it, from the band masses, the Born charges and the vibrations at Γ", "program": "dft", "known_error": "In our tests on six simple semiconductors and halides, the electrons' coupling lay within 20% of the value that follows from measurements in five (listed by Devreese, arXiv:cond-mat/0004497) and was half of it in CuCl (whose measured phonon we took from memory), and holes, edges of d or f bands and compounds of Pb, Bi or Po weren't tested."}, "notes": ["Masses are in electron masses, at the polar phonons' energy from each band edge, and α is the Fröhlich coupling. The model leaves out short-range forces, which can trap a carrier whatever its α.", "Here k is in the reciprocal vectors of the cell that is given.", "The remaining notes are on the crystal's structure and ground state.", "The gap in r²SCAN is typically 20 to 30% too narrow, by our tests."], "caution": "The crystal's structure or ground state is in some doubt; see the notes after the results.", "structure": {"cell": {"a": 6.747, "b": 11.214, "c": 7.53, "beta": 107.03}, "sites": [["Na", "4g", 0, 0.1627, 0], ["Na", "4h", 0, 0.3159, 0.5], ["P", "4i", 0.4457, 0, 0.8421], ["S", "4i", 0.2947, 0, 0.2426], ["S", "8j", 0.2232, 0.3488, 0.2314]], "relaxed_in": "r²SCAN", "starting_structure": "a calculated one from the Materials Project"}, "values": {"electron_frohlich_coupling": 2.02, "electron_polaron_binding_meV": 68, "electron_polaron_mass_m_e": 1.0, "hole_frohlich_coupling": 3.62, "hole_polaron_binding_meV": 125, "hole_polaron_mass_m_e": 5.2, "mean_longitudinal_polar_phonon_meV": 33}, "ground_state": {"method": "r²SCAN", "program": "dft", "energy_above_hull_meV_per_atom": 0, "magnetic_order": "none"}, "notes_on_the_results": {"notes": ["ε∞ is 3.71 and ε₀ is 6.59, and 1/ε∞ − 1/ε₀, as a mean over directions, is 0.117. The longitudinal polar modes that screen most lie between 21 and 75 meV. One mean stands for them only roughly.", "Electrons, at the zone-boundary point k = (0, 0, 0.5): the conductivity mass is 0.65, and α uses ⟨√m⟩² = 0.69. Summed over the polar modes, α is 2.02, and with a mean phonon of 33 meV the length √(ħ/2mω) is 13.0 Å. The polaron is bound by 68.2 meV, and its mass is 1.0. With the band's anisotropy, the coupling adds to the polaron's mass, to first order, as α = 2.23 would in a round band. By direction and band, the masses run from about 0.47 to 1.7 or more, so one mass stands for them only roughly.", "Holes, at the zone-boundary point k = (0, 1, 0): the conductivity mass is 1.6, and α uses ⟨√m⟩² = 2.2. Summed over the polar modes, α is 3.62, and with a mean phonon of 33 meV the length √(ħ/2mω) is 7.3 Å. The polaron is bound by 125 meV, and its mass is 5.2. With the band's anisotropy, the coupling adds to the polaron's mass, to first order, as α = 5.17 would in a round band. By direction and band, the masses run from about 0.64 to 11 or more, so one mass stands for them only roughly.", "Each band within 0.12 eV of an edge is calculated out to 0.4 Å⁻¹ from it, and interpolated smoothly between the calculated directions. The conductivity mass is from the carriers' mean squared speed in those bands, by Boltzmann's weights. Their kT is set to two fifths of the phonons' energy, so that a parabolic band's current would be carried at that energy.", "For the coupling and the range of masses, a band is taken as a parabola in each direction, which understates α and the polaron's mass where it flattens further out. Where it doesn't reach the phonons' energy, the parabola is fitted where it comes nearest to that, and is rough. In the coupling, a split-off band counts by its Boltzmann factor at 300 K, or is left out if it's over 0.04 eV away and flat in some direction. A polaron's mass is the conductivity mass times the factor that Feynman's whole solution gives for the ellipsoid that best fits its band.", "The remaining notes are on the crystal's structure and ground state.", "Learned potentials relaxed some other structures of this formula and put them higher, and DFT didn't calculate them, so one may still be lower."]}, "run_times": {"this_property": ["r²SCAN DFPT Γ-point phonons, permittivity and Born charges with their ground state (12 atoms, 32 k-points, further k-points of its own for the field's response): 22 s on 16 vCPUs (AMD EPYC).", "r²SCAN single point with band energies, 2 runs (12 atoms, 32 k-points, bands at 105 k-points): 8 to 9 s each on 16 vCPUs (AMD EPYC).", "Together these used 10 vCPU-minutes."]}}